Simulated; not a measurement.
{"formula": "K2Ti6O13", "space_group": "C2/m", "property": "the paramagnet's gap, local moments and mass enhancement, from its d electrons' repulsion", "method": {"name": "DFT+DMFT, starting from the crystal as relaxed in r²SCAN", "program": "w2dynamics 1.1.5; Quantum ESPRESSO 7.5; TRIQS 4.0.2", "settings": {"double_counting": "following", "bands": "pbesol", "kelvin": 600, "anion_u": true}, "run_in": "PBEsol+DMFT at 600 K", "by_quantity": ["band gap: PBEsol+DMFT at 600 K, paramagnetic"], "in_general": "Dynamical mean-field theory solves open d shells' density–density repulsion by quantum Monte Carlo, without magnetic order, spin–orbit coupling or correlations between atoms. It starts from DFT, with a fixed U lowering anions' p levels. U is from linear response (±0.5 eV), and J 70% of the atom's. Gaps are mostly within 1 eV of measurement (Fe₂O₃'s is nearly doubled), γ within about threefold. Some Mott insulators stay metallic. This calculation starts from PBEsol's bands. In our tests its gaps on r²SCAN's and PBEsol's bands differed by up to about 0.8 eV, either way. On r²SCAN's its γ was lower in 9 of 10 metals, typically by 15%, and so further below measurement in 8. On r²SCAN's bands over a third of the high-spin oxides of Mn, Fe and Co didn't settle, and so got no values. On PBEsol's, the fluoride MnF₂'s gap is 2 to 4 eV too narrow. Quantum ESPRESSO gives the bands and U. TRIQS gives the orbitals and lattice sums, and w2dynamics the Monte Carlo, which TRIQS repeats. Our own scripts run the loop, fit the self-energy, and derive gaps, masses and γ.", "caveats": ["A broad band may give none, though it holds many states. The gap is found from a self-energy that is continued from imaginary frequencies, so gaps that differ by under about 0.4 eV may differ only by noise.", "Hund's coupling, the double counting and the use of a U on anions were chosen here to suit measured gaps, masses and heat capacities, perhaps including this crystal's."]}, "values": {"paramagnet's_state_by_DMFT_(insulator_semimetal_bad_metal_damped_metal_or_Fermi_liquid)": "insulator", "paramagnet's_gap_by_DMFT_in_eV": 4.2, "magnetic_ions'_share_of_the_states_at_the_poorer_edge_of_the_gap_by_DMFT_taken_as_0_if_there_is_no_gap_or_a_wide_band_sets_it_in_%": 0, "mass_enhancement_by_DMFT": null, "electronic_heat_capacity_coefficient_γ_by_DMFT_per_formula_unit_in_mJ/(mol_K²)": null, "paramagnet's_largest_lasting_local_moment_along_one_axis_by_DMFT_in_μB": 0.1, "largest_instantaneous_local_moment_along_one_axis_by_DMFT_in_μB": 1.18}, "structure": {"cell": {"a": 15.625, "b": 3.787, "c": 9.138, "beta": 99.81}, "sites": [["K", "4i", 0.4545, 0, 0.2448], ["Ti", "4i", 0.1146, 0, 0.0965], ["Ti", "4i", 0.1709, 0, 0.4376], ["Ti", "4i", 0.2319, 0, 0.7761], ["O", "2a", 0, 0, 0], ["O", "4i", 0.0779, 0, 0.2908], ["O", "4i", 0.1346, 0, 0.6159], ["O", "4i", 0.1669, 0, 0.9157], ["O", "4i", 0.2392, 0, 0.2406], ["O", "4i", 0.2965, 0, 0.5716], ["O", "4i", 0.3581, 0, 0.887]], "relaxed_in": "r²SCAN", "starting_structure": "a measured one from the Crystallography Open Database"}, "notes_on_the_results": {"notes": ["DFT+DMFT of the paramagnet at 600 K, by w2dynamics and TRIQS on Quantum ESPRESSO's PBEsol bands without spin. The p levels are lowered by a fixed U, from linear response in other compounds: 8 eV on O. The d shells have U from linear response and J at 70% of the free atom's: 4.6 and 0.57 eV for Ti1; 4.6 and 0.57 eV for Ti2; 4.7 and 0.57 eV for Ti3.", "The paramagnet is an insulator, with a gap of 4.2 eV, where the bands have a gap of 3.7 eV. In their nearest 0.5 eV, the main bodies of states are 1% Ti1 d, 2% Ti2 d and 2% Ti3 d on the filled side and 47% Ti1 d, 17% Ti2 d and 30% Ti3 d on the empty one.", "Ti1's d shell holds 1.52 electrons with its share of the bonds (1.75 in the bands), and that number fluctuates by ±0.93. Electrons in each orbital (x lies along a, and z at right angles to a and b): t₂g (dyz) 0.24; t₂g 0.25; t₂g (dxy) 0.25; eg 0.38; eg 0.40.", "Ti1's moment is 1.17 μB at any instant, as a root mean square along one axis, and 0.00 μB of that lasts rather than being screened. Its d states peak at about −4.8, +2.4 and +4.3 eV from the middle of the gap.", "Ti2's d shell holds 1.56 electrons with its share of the bonds (1.80 in the bands), and that number fluctuates by ±0.94. Electrons in each orbital, lowest level first (x lies along a, and z at right angles to a and b): mixed 0.24; mixed 0.27; mixed 0.27; mixed 0.37; dxz 0.40.", "Ti2's moment is 1.18 μB at any instant, as a root mean square along one axis, and 0.02 μB of that lasts rather than being screened. Its d states peak at about +2.9 and +5.3 eV from the middle of the gap.", "Ti3's d shell holds 1.55 electrons with its share of the bonds (1.79 in the bands), and that number fluctuates by ±0.93. Electrons in each orbital, lowest level first (x lies along a, and z at right angles to a and b): mixed 0.21; mixed 0.29; mixed 0.29; mixed 0.37; dxz 0.39.", "Ti3's moment is 1.18 μB at any instant, as a root mean square along one axis, and 0.05 μB of that lasts rather than being screened. Its d states peak at about −4.7, +3.2 and +4.8 eV from the middle of the gap. Peaks that lie over 1 eV away are rough, and may merge. A broad band may give none, though it holds many states. The gap is found from a self-energy that is continued from imaginary frequencies, so gaps that differ by under about 0.4 eV may differ only by noise."]}, "run_times": {"this_calculation": ["Quantum ESPRESSO, DFPT@PBEsol linear-response Hubbard U with its ground state, 2 runs (21 atoms, coarse k- and q-meshes): 29 min (2 perturbed atoms) and 40 min (3 perturbed atoms) on 16 vCPUs (Intel Xeon)."]}}